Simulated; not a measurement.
{"formula": "Nb2MoSe4S2", "space_group": "R3m", "property": "band gap", "method": {"name": "HSE06, without phonons or spin–orbit coupling", "program": "dft", "known_error": "In our one test on a magnet of a 4d or 5d metal HSE06's gap was about 2 eV wider than the measured one, and in 44 magnetic insulators of 3d metals it missed by 0.7 eV on average."}, "notes": ["Whether the gap is direct is judged in the zone of the magnetic cell, which is 4 times as large as the crystal's primitive cell and folds its bands.", "An atomic sphere holds only a third to three quarters of a 4d or 5d ion's spin."], "caution": "Some of these results are doubtful; see the notes after them.", "structure": {"cell": {"a": 3.364, "c": 57.467}, "sites": [["Nb", "3a", 0, 0, 0], ["Nb", "3a", 0, 0, 0.2187], ["Mo", "3a", 0, 0, 0.4433], ["Se", "3a", 0, 0, 0.3037], ["Se", "3a", 0, 0, 0.363], ["Se", "3a", 0, 0, 0.8557], ["Se", "3a", 0, 0, 0.915], ["S", "3a", 0, 0, 0.0839], ["S", "3a", 0, 0, 0.1361]], "relaxed_in": "r²SCAN+rVV10", "starting_structure": "a calculated one from the Alexandria database"}, "values": {"band_gap_eV": 0.34, "gap_type": "direct", "least_direct_gap_eV": 0.34, "sizes_of_the_largest_moments_within_atomic_spheres_μB": {"Nb": 0.55}}, "ground_state": {"method": "r²SCAN+rVV10", "program": "dft", "energy_above_hull_meV_per_atom": 53, "band_gap_eV": 0.0, "magnetic_order": "antiferromagnetic"}, "notes_on_the_results": {"notes": ["HSE06 can hold up moments and open a false gap in a compound of a 4d or 5d metal that is really a metal, as many ruthenates and molybdates are.", "The remaining notes are on the crystal's structure and ground state.", "The crystal's relaxation began in space group P3m1 with 9 atoms in the primitive cell, and didn't keep that symmetry.", "DFT often gives a metal weak moments that the real one lacks, so this one's may not be real.", "The ground state's bands, in r²SCAN+rVV10, touch or overlap only slightly, and that functional can close a real gap."]}, "run_times": {"this_property": ["HSE06 single point with band energies, 3 runs (36 atoms, 10 k-points, spin-polarised): from 2.4 min (bands at 5 k-points) to 4.0 min (bands at 8 k-points) on 32 vCPUs (AMD EPYC), summing to 9.6 min.", "PBEsol+U single point, 4 runs (36 atoms, 10 k-points, spin-polarised): 39 to 56 s each on 4 vCPUs (AMD EPYC), summing to 3.0 min.", "PBEsol+U search for the lowest filling of the orbitals (36 atoms, 10 k-points, spin-polarised, light settings): 13 min on 16 vCPUs (AMD EPYC).", "Together these used 8.9 vCPU-hours."]}}